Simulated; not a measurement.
{"formula": "Si3N4", "crystal": "β-Si3N4", "space_group": "P6_3/m", "property": "how much a point defect lowers the lattice thermal conductivity", "of": {"defect": "C on Si's site", "site": "6h (0.1754, 0.406, 0.25)", "charge": 0, "unpaired_electrons": 0, "guest's_distance_from_that_site_in_r²SCAN_Å": 0.03, "masses_amu": {"C": 12.0, "Si": 28.1}, "1e20_per_cm3_as_percent_of_the_atoms": 0.1}, "series": ["Defects on Si's site in β-Si3N4, at a charge of 0, as scatterers of heat", "C on Si's site in β-Si3N4, at each charge, as a scatterer of heat", "C on Si's site in different crystals, at a charge of 0, as a scatterer of heat"], "method": {"programs": "VASP 6.6.1 for the forces, phono3py 4.13 for three-phonon scattering and the Boltzmann equation, FourPhonon 1.3 for four-phonon scattering, and our own scripts for the sum over the three lowest branches, isotope scattering (by Tamura's formula), relaxations, force constants and T-matrix", "steps": ["The defect's spin and starting structure were taken from a separate search of ours in VASP, among several structures.", "It was relaxed in r²SCAN in supercells of 84 and 210 sites, and from r²SCAN's structure in HSE06 and in PBEsol in 84, each at that method's own lattice constants. Its distances and stretching constants are given for the large supercell in r²SCAN, and for the small one in the other two.", "In each of those, force constants were calculated for the guest and its first neighbours, and for any far-moved or spin-bearing atoms and their neighbours, by moves of ±0.02 Å, with symmetry used for equivalent atoms. In r²SCAN's small supercell that was done for the nearest 17 atoms, out to about the second neighbours, and every method takes the outer ones' part from there. HSE06 and PBEsol take the change from the small supercell to the large one from r²SCAN. Further out, to about 9 Å, the change in the force constants comes from the defect's strain and the pure crystal's third-order constants.", "Each phonon's rate of scattering is the T-matrix's, which holds to all orders for one defect in an endless crystal (after Mingo and others, 2010). It's averaged over the defect's orientations, multiplied by the concentration, and added to the phonon's other rates. A rate that is given for a frequency is a weighted mean over the phonons within about 12% of it, each scaled to it as the fourth power (or within about 20% and as the square, for the pure crystal's). So near a sharp resonance it can be far from the rate at that very frequency. Mass and bonds interfere, so their separate parts don't add up to the whole. A resonance here is a frequency at which one scattering channel's phase shift rises through an odd multiple of π/2, where that channel scatters as strongly as it can. It may be sharp or very broad, and is counted only if the shift goes on by at least 0.1π before it falls back. The shifts are found with the crystal's spectrum smoothed over about 0.2% of its highest frequency, so a resonance that needs a sharper feature of that spectrum, such as a flat band's edge, isn't counted. In 200 tests on coarser grids of frequencies and wavevectors, 96% gave the same result within 3%. In the others the lowest resonance moved by up to 60%, or was found on only one grid.", "The pure crystal was relaxed in each method, at 0 K and with no thermal expansion. HSE06's was relaxed in r²SCAN with the hybrid's change in the forces and stress added, as found in a supercell of 84 atoms.", "Its harmonic force constants come from moving each atom by ±0.02 Å, in r²SCAN in a supercell of 210 atoms. HSE06's and PBEsol's are those, plus the method's own difference from r²SCAN in 84 atoms. Each supercell has one k-point, away from Γ, and a cutoff of 420 eV. The dipoles' long-range part has VASP's Born charges in PBEsol, and the electronic permittivity in r²SCAN from our DFT code. It's multiplied by 1.01 in HSE06 and 0.93 in PBEsol, as fitted to their distant force constants.", "Its third- and fourth-order constants were fitted to the forces in small, randomly shaken supercells, in r²SCAN and in PBEsol. HSE06 has no fit of its own. It takes r²SCAN's, with the third order multiplied by 1.01, the ratio of the two methods' cubic forces in one shaken supercell.", "The conductivity is the lattice's alone, with three-phonon, four-phonon and natural isotope scattering, and is a mean over directions unless one is named. Relaxation times were summed over a mesh of 1,701 wavevectors, except in the three lowest branches, which our own script summed over 6,000 distinct ones that crowd towards Γ. There the three- and four-phonon rates are interpolated, with the three-phonon ones near Γ calculated on meshes two and four times as fine. For longer waves than were calculated, both are taken to fall as the square of the frequency. What the full solution of the Boltzmann equation adds to the relaxation times' result was taken from a mesh of 275 wavevectors, and the tunnelling between branches was added."], "known_error": "This method missed our pass mark against measurements at 300 K. For 11 impurities that give few free carriers, r²SCAN's added thermal resistivity is typically off by a factor of 1.6, either way, where the mark was 1.5. The worst three are off by 2.5 to 3, and the conductivity itself typically by 22%. Of 21 pairs of their samples that differ clearly, 15 are in the right order. A twelfth impurity gave no result. The change in the force constants is cut off beyond the nearest atoms, in every method alike. Against r²SCAN's own forces for a frozen sound wave, on ten dopants, that put the bonds' part of the scattering off by about 10% in the middle of the acoustic band, and by a typical factor of 1.5 (2.7 at worst) at the lowest frequencies tested, either way. Against published calculations of 12 defects, r²SCAN's added resistivity is within 40% for nine. For three shallow dopants it's about two to four times smaller than theirs, which we haven't explained."}, "results": {"r²SCAN": {"mean_conductivity_at_300_K_W_per_m_K": {"pure": 208, "1e17 per cm³": 208, "1e18 per cm³": 207, "1e19 per cm³": 201, "1e20 per cm³": 162, "1e21 per cm³": 85.6}, "defects_per_cm3_that_lower_it_by": {"a tenth": 3.4e+19, "half": 5.7e+20}, "with_1e20_defects_per_cm3": {"fall_at_300_K_percent": 22, "added_thermal_resistivity_at_300_K_m_K_per_kW": 1.4, "conductivity_at_300_K_with_part_of_the_scattering_W_per_m_K": {"the change of mass alone": 187, "the change of the bonds alone": 168}, "other_conductivities_W_per_m_K": {"across c, at 300 K": {"pure": 143, "with_defects": 119}, "along c, at 300 K": {"pure": 337, "with_defects": 250}, "at 200 K": {"pure": 395, "with_defects": 271}, "at 400 K": {"pure": 137, "with_defects": 115}, "at 600 K": {"pure": 80.8, "with_defects": 72.3}, "with boundaries that limit free paths to 20 nm, at 300 K": {"pure": 25.1, "with_defects": 21.6}, "with boundaries that limit free paths to 100 nm, at 300 K": {"pure": 66.8, "with_defects": 51.6}, "with boundaries that limit free paths to 1000 nm, at 300 K": {"pure": 143, "with_defects": 106}}, "below_which_half_of_the_heat_is_carried_by_relaxation_times_at_300_K": {"frequency_THz": {"pure": 5.0}, "free_path_nm": {"pure": 260}}, "mean_scattering_rates_of_phonons_at_300_K_per_ns": {"2 THz": {"by_the_defects": 0.14, "by_their_mass_alone": 0.04, "by_their_bonds_alone": 0.098, "in_the_pure_crystal": 5.8}, "3 THz": {"by_the_defects": 1.2, "by_their_mass_alone": 0.26, "by_their_bonds_alone": 0.93, "in_the_pure_crystal": 13}, "4 THz": {"by_the_defects": 2.5, "by_their_mass_alone": 0.63, "by_their_bonds_alone": 1.7, "in_the_pure_crystal": 17}, "6 THz": {"by_the_defects": 12, "by_their_mass_alone": 3.4, "by_their_bonds_alone": 8.4, "in_the_pure_crystal": 37}, "8 THz": {"by_the_defects": 39, "by_their_mass_alone": 11, "by_their_bonds_alone": 33, "in_the_pure_crystal": 52}, "12 THz": {"by_the_defects": 71, "by_their_mass_alone": 20, "by_their_bonds_alone": 65, "in_the_pure_crystal": 86}}}, "lowest_resonance": "none up to 14 THz, below which over 90% of the pure crystal's heat is carried", "the_guest's_neighbours": [{"to": "1 N", "distance_Å": 1.53, "stretching_constant_eV_per_Å2": 3.5}, {"to": "1 N", "distance_Å": 1.54, "stretching_constant_eV_per_Å2": 3.2}, {"to": "2 N", "distance_Å": 1.54, "stretching_constant_eV_per_Å2": 2.5}], "Si's_neighbours_in_the_pure_crystal": [{"to": "4 N", "distance_Å": 1.73, "stretching_constant_eV_per_Å2": 15.8}], "principal_stiffnesses_against_moving_that_atom_alone_eV_per_Å2": {"C": [24.1, 26.1, 27.2], "Si in the pure crystal": [33.6, 36.5, 38.8]}}, "HSE06": {"mean_conductivity_at_300_K_W_per_m_K": {"pure": 207, "1e17 per cm³": 207, "1e18 per cm³": 206, "1e19 per cm³": 200, "1e20 per cm³": 159, "1e21 per cm³": 82.8}, "defects_per_cm3_that_lower_it_by": {"a tenth": 3.1e+19, "half": 5.2e+20}, "with_1e20_defects_per_cm3": {"fall_at_300_K_percent": 23, "added_thermal_resistivity_at_300_K_m_K_per_kW": 1.4, "conductivity_at_300_K_with_part_of_the_scattering_W_per_m_K": {"the change of mass alone": 186, "the change of the bonds alone": 167}, "other_conductivities_W_per_m_K": {"across c, at 300 K": {"pure": 143, "with_defects": 117}, "along c, at 300 K": {"pure": 336, "with_defects": 245}, "at 200 K": {"pure": 391, "with_defects": 263}, "at 400 K": {"pure": 137, "with_defects": 114}, "at 600 K": {"pure": 81.0, "with_defects": 71.9}, "with boundaries that limit free paths to 20 nm, at 300 K": {"pure": 25.3, "with_defects": 21.6}, "with boundaries that limit free paths to 100 nm, at 300 K": {"pure": 67.2, "with_defects": 51.3}, "with boundaries that limit free paths to 1000 nm, at 300 K": {"pure": 143, "with_defects": 105}}, "below_which_half_of_the_heat_is_carried_by_relaxation_times_at_300_K": {"frequency_THz": {"pure": 5.0}, "free_path_nm": {"pure": 260}}, "mean_scattering_rates_of_phonons_at_300_K_per_ns": {"2 THz": {"by_the_defects": 0.15, "by_their_mass_alone": 0.04, "by_their_bonds_alone": 0.11, "in_the_pure_crystal": 6.0}, "3 THz": {"by_the_defects": 1.4, "by_their_mass_alone": 0.26, "by_their_bonds_alone": 1.0, "in_the_pure_crystal": 13}, "4 THz": {"by_the_defects": 2.8, "by_their_mass_alone": 0.63, "by_their_bonds_alone": 1.9, "in_the_pure_crystal": 17}, "6 THz": {"by_the_defects": 13, "by_their_mass_alone": 3.4, "by_their_bonds_alone": 9.2, "in_the_pure_crystal": 37}, "8 THz": {"by_the_defects": 42, "by_their_mass_alone": 11, "by_their_bonds_alone": 34, "in_the_pure_crystal": 53}, "12 THz": {"by_the_defects": 76, "by_their_mass_alone": 20, "by_their_bonds_alone": 65, "in_the_pure_crystal": 86}}}, "lowest_resonance": "none up to 14 THz, below which over 90% of the pure crystal's heat is carried", "the_guest's_neighbours": [{"to": "2 N", "distance_Å": 1.53, "stretching_constant_eV_per_Å2": 5.0}, {"to": "2 N", "distance_Å": 1.53, "stretching_constant_eV_per_Å2": 4.2}], "Si's_neighbours_in_the_pure_crystal": [{"to": "4 N", "distance_Å": 1.73, "stretching_constant_eV_per_Å2": 16.1}], "principal_stiffnesses_against_moving_that_atom_alone_eV_per_Å2": {"C": [27.0, 29.2, 30.5], "Si in the pure crystal": [33.9, 37.0, 39.3]}}, "PBEsol": {"mean_conductivity_at_300_K_W_per_m_K": {"pure": 165, "1e17 per cm³": 165, "1e18 per cm³": 164, "1e19 per cm³": 159, "1e20 per cm³": 129, "1e21 per cm³": 67.6}, "defects_per_cm3_that_lower_it_by": {"a tenth": 3.4e+19, "half": 5.6e+20}, "with_1e20_defects_per_cm3": {"fall_at_300_K_percent": 22, "added_thermal_resistivity_at_300_K_m_K_per_kW": 1.7, "conductivity_at_300_K_with_part_of_the_scattering_W_per_m_K": {"the change of mass alone": 150, "the change of the bonds alone": 133}, "other_conductivities_W_per_m_K": {"across c, at 300 K": {"pure": 113, "with_defects": 93.7}, "along c, at 300 K": {"pure": 267, "with_defects": 198}, "at 200 K": {"pure": 306, "with_defects": 209}, "at 400 K": {"pure": 110, "with_defects": 92.1}, "at 600 K": {"pure": 65.5, "with_defects": 58.6}, "with boundaries that limit free paths to 20 nm, at 300 K": {"pure": 23.3, "with_defects": 19.9}, "with boundaries that limit free paths to 100 nm, at 300 K": {"pure": 59.0, "with_defects": 45.5}, "with boundaries that limit free paths to 1000 nm, at 300 K": {"pure": 118, "with_defects": 88.5}}, "below_which_half_of_the_heat_is_carried_by_relaxation_times_at_300_K": {"frequency_THz": {"pure": 4.9}, "free_path_nm": {"pure": 210}}, "mean_scattering_rates_of_phonons_at_300_K_per_ns": {"2 THz": {"by_the_defects": 0.21, "by_their_mass_alone": 0.049, "by_their_bonds_alone": 0.15, "in_the_pure_crystal": 7.8}, "3 THz": {"by_the_defects": 1.6, "by_their_mass_alone": 0.29, "by_their_bonds_alone": 1.2, "in_the_pure_crystal": 17}, "4 THz": {"by_the_defects": 2.9, "by_their_mass_alone": 0.67, "by_their_bonds_alone": 2.1, "in_the_pure_crystal": 21}, "6 THz": {"by_the_defects": 16, "by_their_mass_alone": 4.1, "by_their_bonds_alone": 12, "in_the_pure_crystal": 45}, "8 THz": {"by_the_defects": 54, "by_their_mass_alone": 14, "by_their_bonds_alone": 45, "in_the_pure_crystal": 66}, "12 THz": {"by_the_defects": 85, "by_their_mass_alone": 23, "by_their_bonds_alone": 77, "in_the_pure_crystal": 110}}}, "lowest_resonance": "none up to 13 THz, below which over 90% of the pure crystal's heat is carried", "the_guest's_neighbours": [{"to": "1 N", "distance_Å": 1.52, "stretching_constant_eV_per_Å2": 4.1}, {"to": "2 N", "distance_Å": 1.53, "stretching_constant_eV_per_Å2": 3.4}, {"to": "1 N", "distance_Å": 1.54, "stretching_constant_eV_per_Å2": 3.9}], "Si's_neighbours_in_the_pure_crystal": [{"to": "4 N", "distance_Å": 1.74, "stretching_constant_eV_per_Å2": 15.6}], "principal_stiffnesses_against_moving_that_atom_alone_eV_per_Å2": {"C": [24.3, 25.9, 27.6], "Si in the pure crystal": [31.8, 35.1, 37.2]}}}, "agreement": "At 300 K, 1e20 of these defects per cm³ lower the mean conductivity by 22% in r²SCAN, 23% in HSE06 and 22% in PBEsol. So the methods roughly agree on the added resistivity, whose largest value is 1.26 times the smallest. Beside that of the Si that it replaces, the guest's mean stiffness is 29% lower in r²SCAN, 21% lower in HSE06 and 25% lower in PBEsol. In every method the change of the bonds alone scatters more than that of mass. None of them has a resonance in the range that was searched.", "structure": {"host": {"cell_in_Å": {"r²SCAN": {"a": 7.605, "c": 2.906}, "HSE06": {"a": 7.598, "c": 2.902}, "PBEsol": {"a": 7.626, "c": 2.911}}, "sites_in_r²SCAN": [["Si", "6h", 0.1754, 0.406, 0.25], ["N", "2c", 0.3333, 0.6667, 0.25], ["N", "6h", 0.3303, 0.299, 0.25]], "starting_structure": "a measured one from the Crystallography Open Database"}, "the_guest's_place_in_r²SCAN_as_fractions_of_the_cell": [0.18, 0.406, 0.25], "nearby_atoms_in_r²SCAN_in_Å_from_the_guest_with_x_along_a_and_y_in_the_plane_of_a_and_b": [["C", 0.0, 0.0, 0.0], ["N", 0.16, 1.52, 0.0], ["N", 1.41, -0.62, 0.0], ["N", -0.74, -0.45, 1.28], ["N", -0.74, -0.45, -1.28], ["Si", -0.01, 0.02, -2.83], ["Si", -0.01, 0.02, 2.83], ["Si", 1.74, 2.29, 0.0], ["Si", -1.19, 2.67, 0.0], ["Si", 2.33, -1.13, 1.43], ["Si", 2.33, -1.13, -1.43], ["Si", -2.17, -1.49, 1.4], ["Si", -2.17, -1.49, -1.4], ["N", -2.63, 1.74, 0.0], ["N", -2.19, -2.48, 0.0], ["N", 1.55, -0.7, -2.91], ["N", 1.55, -0.7, 2.91], ["N", 0.19, 1.73, -2.9], ["N", 0.19, 1.73, 2.9]]}, "notes": {"on all the methods": ["These values are for this defect alone, spread at random, with no clusters or precipitates. The higher concentrations may be far more than the crystal can dissolve.", "In r²SCAN the defect has less symmetry in the small supercell than in the large one. So where HSE06 and PBEsol split neighbours or stiffnesses that are alike in r²SCAN, that's probably their small supercell's doing.", "Spin–orbit coupling is left out.", "In r²SCAN, the added resistivity at 1e20 per cm³ changes by 0.79% without the finest mesh of wavevectors, by relaxation times, and by 0.14% if the second neighbours' own force constants come from the strain alone.", "Our conductivity of pure β-Si3N4 is about twice the measured one in r²SCAN and HSE06, and 1.5 times in PBEsol. Li and others (1999) found 69 W/(m K) across c and 180 along it, in single grains of a ceramic, and Tatsumi, Togo and Tanaka (arXiv:1612.08480), who quote that, calculated nearly the same. We haven't explained the gap, though fresh force constants in PBEsol gave our own value again within 5%. So our conductivities, and the shares by which defects lower them, may be much too high.", "The pure crystal's own force constants and scattering rates were calculated once beforehand, in 600 core-hours, which the runs below leave out."]}, "run_times": ["r²SCAN relaxation in VASP (84 atoms): 434 s on 16 vCPUs (AMD EPYC).", "r²SCAN force constants in VASP, 3 runs (84 atoms): 702 to 2,277 s each on 16 vCPUs (AMD EPYC, Intel Xeon).", "the change in the force constants, and the supercell's stability, 4 runs: 1 to 2 s each on 4 vCPUs (AMD EPYC, Intel Xeon).", "r²SCAN relaxation in VASP (210 atoms): 645 s on 32 vCPUs (Intel Xeon).", "r²SCAN force constants in VASP, 4 runs (210 atoms): 1,173 to 2,216 s each on 32 vCPUs (AMD EPYC).", "the T-matrix, and the Boltzmann equation in phono3py, 3 runs: 143 to 220 s each on 16 vCPUs (AMD EPYC, Intel Xeon).", "the scattering's phase shifts, for any resonances, 3 runs: 74 to 82 s each on 16 vCPUs (AMD EPYC).", "HSE06 relaxation in VASP (84 atoms): 391 s on 16 vCPUs (Intel Xeon).", "HSE06 force constants in VASP, 3 runs (84 atoms): 715 to 1,731 s each on 16 vCPUs (AMD EPYC, Intel Xeon).", "PBEsol relaxation in VASP (84 atoms): 99 s on 16 vCPUs (AMD EPYC).", "PBEsol force constants in VASP (84 atoms): 663 s on 16 vCPUs (AMD EPYC)."]}